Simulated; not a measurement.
{"material": "amorphous P₂O₅ on monolayer WSe₂", "family": "amorphous insulators on monolayer channels", "design": {"channel": "WSe2", "host": "P", "guest": null, "share": 0.3, "nitrogen": 0}, "what": "one periodic stack of amorphous P₂O₅ and monolayer WSe₂, with two interfaces", "formula": "W12H8O99P38Se24", "method": "A stack is periodic, with one perfect trigonal prismatic sheet of 12 formula units between the two faces of a film of the insulator. The film was melted and quenched alone by the learned potential PET-MAD, with every mass set to 25 u, and four hydrogens on each face, which extra anions balance (two H₂O in an oxide). Restraints kept it within 21 Å, the anions apart, and each hydrogen on an anion near its face. That potential, with D3's dispersion, laid the sheet on the film and set the stack's height. Then r²SCAN+rVV10 relaxed its atoms for up to about eight steps at Γ, and r²SCAN at one other k-point lined up the sheet and the film's middle by the potentials at their atoms. The insulator's edges are medians over 6 cells of the glass alone, which PET-MAD quenched and r²SCAN relaxed. They are from PBE0 with 1/ε∞ of exact exchange, in one snapshot of PET-MAD's zero-point and 300 K vibrations. The sheet is cut from the 2H crystal, as r²SCAN+rVV10 relaxes that. Its edges are the free sheet's in HSE06, each moved as spin–orbit coupling moves r²SCAN's. The code is our DFT code, but for the crystal, the spin–orbit shifts and the glass's ε∞, which are VASP's.", "check_against_measurements": {"summary": "This method failed its check, against 20 barriers for holes by photoemission on MoS₂ and WS₂ of one or more layers. A change of insulator was 1.31 eV off (root mean square), where 0.5 was allowed and predicting no change gives 1.28. The values were 1.0 eV off, and the worst, one each of TiO₂ and ZnO, 2.5 eV. Three changes of channel on silica were 0.95 eV off, against 0.57. Six conduction edges by internal photoemission were from 0.4 eV too low to 1.4 eV too high. These figures are from before hydrogen was tethered to the anions in the melt. The channel's gap, which the barrier for electrons subtracts, is unchecked, as are the density, the permittivity and the bonds.", "properties": {}}, "caveats": ["The barriers rest on the dipoles of the film's faces, which the potential and the assumed amount of hydrogen set, and the standard errors leave that out. The potential feels no long-range field, and nothing keeps a film unpolarised. So a stack's barriers are for the film's middle, between faces whose own can differ by 2 eV. An insulator that is grown on a sheet may meet it quite differently, and its screening of the sheet's gap isn't included.", "A stack has a gap if r²SCAN gives it over 0.3 eV at its one k-point. The others are averaged in, and the mean is unsound if they are the majority.", "By our own rule, a cell is partly crystallised if its cations' strongest Bragg peak is over half a perfect crystal's. Glassy ones have 0.15 to 0.4 of it, and some lie between.", "The hybrid's gaps of these glasses can miss those of real films by about 2 eV either way. Silica's is 9.9 eV against a measured 8.9 (Afanas'ev and Stesmans, 2000).", "The quick quench leaves defects in some films, such as molecules of water, or silicon with under four anions."], "this_stack": {"electron_barrier_ev": 3.416, "hole_barrier_ev": 3.729, "r2scan_gap_at_one_k_point_ev": 0.302}, "mean_of_all_stacks": {"electron_barrier_ev": 1.637, "hole_barrier_ev": 5.508, "percent_with_a_gap": 87.5}, "partly_crystallised": false, "strongest_bragg_peak_of_the_cations": 0.191, "closest_pair_across_without_hydrogen": {"atoms": "Se–O", "angstrom": 2.8}, "hydrogens_on_no_anion": 0, "quench_ps": 15.0, "structure_from_learned_potential": {"lattice_angstrom": [[11.424, 0.0, 0.0], [-5.712, 9.894, 0.0], [0.0, 0.0, 27.958]], "sites_fractional": [["W", 0.1647, 0.6702, 0.0623], ["Se", 0.831, 0.3384, 0.0051], ["Se", 0.831, 0.3362, 0.1228], ["W", 0.3305, 0.0033, 0.0628], ["Se", 0.996, 0.6689, 0.0035], ["Se", 0.9998, 0.6719, 0.122], ["W", 0.1638, 0.1695, 0.0627], ["Se", 0.8301, 0.8354, 0.0033], ["Se", 0.8304, 0.8367, 0.1222], ["W", 0.3307, 0.5026, 0.0627], ["Se", 0.9975, 0.1704, 0.0031], ["Se", 0.996, 0.1677, 0.1218], ["W", 0.4953, 0.8342, 0.0619], ["Se", 0.1639, 0.5017, 0.0031], ["Se", 0.1648, 0.5045, 0.122], ["W", 0.4973, 0.3362, 0.0636], ["Se", 0.1642, 0.0035, 0.0031], ["Se", 0.1641, 0.0031, 0.1225], ["W", 0.6631, 0.6692, 0.0631], ["Se", 0.3315, 0.3358, 0.0035], ["Se", 0.3295, 0.336, 0.1226], ["W", 0.8301, 0.0022, 0.0622], ["Se", 0.4969, 0.6677, 0.003], ["Se", 0.4963, 0.6699, 0.1225], ["W", 0.664, 0.1691, 0.0634], ["Se", 0.3303, 0.8369, 0.0025], ["Se", 0.3304, 0.8364, 0.1216], ["W", 0.8306, 0.504, 0.064], ["Se", 0.499, 0.1702, 0.0044], ["Se", 0.4971, 0.1686, 0.1229], ["W", 0.9975, 0.8372, 0.0628], ["Se", 0.6642, 0.5024, 0.0042], ["Se", 0.6636, 0.5041, 0.1234], ["W", 0.9978, 0.3363, 0.0632], ["Se", 0.6636, 0.0031, 0.003], ["Se", 0.661, 0.9985, 0.1209], ["O", 0.0463, 0.9397, 0.7985], ["P", 0.0277, 0.4454, 0.243], ["O", 0.979, 0.9178, 0.3904], ["O", 0.7413, 0.8287, 0.7117], ["P", 0.7564, 0.3088, 0.7231], ["O", 0.3632, 0.6336, 0.3733], ["P", 0.0427, 0.393, 0.7137], ["O", 0.5737, 0.0382, 0.6238], ["O", 0.5288, 0.2778, 0.8274], ["P", 0.2076, 0.7322, 0.6228], ["O", 0.0137, 0.5908, 0.4896], ["O", 0.3885, 0.8502, 0.3034], ["P", 0.3546, 0.489, 0.3722], ["O", 0.3882, 0.3847, 0.8125], ["P", 0.79, 0.9695, 0.6816], ["P", 0.0649, 0.8121, 0.6923], ["O", 0.4456, 0.4111, 0.5022], ["O", 0.6476, 0.2071, 0.6867], ["O", 0.6011, 0.9568, 0.3762], ["P", 0.9799, 0.1955, 0.791], ["O", 0.4767, 0.3069, 0.7414], ["P", 0.6662, 0.0652, 0.2464], ["O", 0.7234, 0.7282, 0.339], ["O", 0.2324, 0.0558, 0.4221], ["O", 0.6607, 0.783, 0.9003], ["O", 0.8405, 0.6063, 0.3851], ["O", 0.1995, 0.6089, 0.4365], ["O", 0.8752, 0.6885, 0.2221], ["P", 0.9808, 0.8791, 0.5223], ["O", 0.7195, 0.8792, 0.4945], ["O", 0.4306, 0.9794, 0.6999], ["P", 0.425, 0.2778, 0.7896], ["P", 0.6243, 0.73, 0.8479], ["O", 0.493, 0.6402, 0.4993], ["P", 0.4017, 0.449, 0.864], ["P", 0.142, 0.0708, 0.8176], ["P", 0.0734, 0.4999, 0.4654], ["P", 0.6065, 0.7638, 0.6118], ["P", 0.8511, 0.263, 0.4191], ["O", 0.6264, 0.5036, 0.4552], ["O", 0.6792, 0.595, 0.6833], ["O", 0.8876, 0.1676, 0.4371], ["O", 0.7289, 0.904, 0.6282], ["O", 0.9404, 0.9136, 0.5664], ["O", 0.3397, 0.8278, 0.3964], ["O", 0.9385, 0.229, 0.8412], ["P", 0.2137, 0.6844, 0.7248], ["O", 0.1019, 0.7725, 0.6419], ["O", 0.1592, 0.0845, 0.8725], ["O", 0.6561, 0.3914, 0.5337], ["O", 0.2611, 0.6972, 0.6705], ["P", 0.5246, 0.29, 0.8844], ["O", 0.6624, 0.9948, 0.6994], ["O", 0.5308, 0.6176, 0.7473], ["O", 0.8903, 0.8894, 0.2565], ["O", 0.1131, 0.8822, 0.2452], ["O", 0.2922, 0.1362, 0.7963], ["O", 0.9589, 0.4211, 0.4272], ["O", 0.098, 0.8299, 0.5267], ["O", 0.3081, 0.6926, 0.7605], ["O", 0.9676, 0.5181, 0.2189], ["O", 0.0738, 0.9421, 0.6933], ["P", 0.2492, 0.6735, 0.3833], ["O", 0.5485, 0.2315, 0.3745], ["P", 0.9692, 0.8095, 0.2559], ["P", 0.4948, 0.919, 0.4112], ["O", 0.1781, 0.5281, 0.2567], ["O", 0.6569, 0.3222, 0.9049], ["O", 0.3837, 0.4667, 0.4265], ["O", 0.398, 0.1734, 0.9034], ["O", 0.0336, 0.9771, 0.4793], ["O", 0.1017, 0.4249, 0.5002], ["O", 0.4939, 0.9797, 0.538], ["O", 0.0854, 0.7991, 0.4372], ["O", 0.7586, 0.4464, 0.7153], ["P", 0.4769, 0.9287, 0.5861], ["O", 0.2758, 0.398, 0.8904], ["P", 0.8194, 0.1321, 0.8761], ["P", 0.7976, 0.5643, 0.6771], ["P", 0.563, 0.1962, 0.4228], ["P", 0.0887, 0.9583, 0.4247], ["O", 0.4844, 0.9011, 0.8873], ["O", 0.5164, 0.0277, 0.2343], ["O", 0.4735, 0.605, 0.856], ["P", 0.5676, 0.3826, 0.4954], ["P", 0.6035, 0.6066, 0.3087], ["P", 0.0238, 0.7283, 0.4839], ["O", 0.0164, 0.322, 0.2148], ["O", 0.6907, 0.0747, 0.8436], ["O", 0.8898, 0.3267, 0.6971], ["O", 0.5375, 0.6936, 0.6617], ["O", 0.6197, 0.9164, 0.2625], ["O", 0.0385, 0.3397, 0.7667], ["P", 0.6161, 0.6795, 0.7064], ["O", 0.5148, 0.4271, 0.8892], ["O", 0.8299, 0.2698, 0.3636], ["O", 0.8091, 0.2287, 0.9113], ["O", 0.1396, 0.634, 0.3501], ["O", 0.9192, 0.688, 0.7042], ["O", 0.7706, 0.1258, 0.2087], ["O", 0.16, 0.631, 0.5857], ["O", 0.7145, 0.1666, 0.2906], ["O", 0.1569, 0.7858, 0.7289], ["O", 0.5871, 0.8325, 0.8216], ["P", 0.4515, 0.8649, 0.2569], ["O", 0.1114, 0.1911, 0.8023], ["O", 0.5498, 0.6312, 0.2654], ["O", 0.6356, 0.681, 0.5807], ["O", 0.4901, 0.0399, 0.4367], ["O", 0.0726, 0.5427, 0.7243], ["O", 0.4911, 0.5197, 0.3478], ["O", 0.7173, 0.2533, 0.4399], ["P", 0.5076, 0.5399, 0.4624], ["O", 0.3872, 0.7649, 0.2179], ["O", 0.4976, 0.8017, 0.5929], ["P", 0.8147, 0.6541, 0.3406], ["O", 0.717, 0.7023, 0.8218], ["O", 0.9455, 0.3791, 0.2919], ["P", 0.5471, 0.942, 0.835], ["O", 0.8446, 0.0298, 0.8983], ["O", 0.9412, 0.7366, 0.3083], ["O", 0.8255, 0.5362, 0.6294], ["P", 0.5973, 0.7799, 0.4709], ["O", 0.9217, 0.1447, 0.3091], ["O", 0.2292, 0.3796, 0.3541], ["O", 0.8718, 0.0806, 0.7662], ["O", 0.7451, 0.27, 0.7728], ["O", 0.5997, 0.6852, 0.4297], ["O", 0.4688, 0.9694, 0.8009], ["O", 0.1295, 0.3765, 0.6804], ["O", 0.5075, 0.2473, 0.4647], ["O", 0.4972, 0.8313, 0.4549], ["P", 0.5666, 0.0463, 0.6811], ["O", 0.6945, 0.5354, 0.3068], ["P", 0.8633, 0.2314, 0.3135], ["O", 0.3306, 0.8755, 0.6081], ["O", 0.8877, 0.7285, 0.4953], ["H", 0.9234, 0.9655, 0.2784], ["H", 0.9061, 0.6207, 0.2213], ["H", 0.2396, 0.6189, 0.243], ["H", 0.9217, 0.2437, 0.2124], ["H", 0.4185, 0.93, 0.891], ["H", 0.7447, 0.267, 0.9047], ["H", 0.7402, 0.8783, 0.9014], ["H", 0.2546, 0.125, 0.8852]]}, "structure_after_r2scan": {"lattice_angstrom": [[11.424, 0.0, 0.0], [-5.712, 9.894, 0.0], [0.0, 0.0, 27.958]], "sites_fractional": [["W", 0.1676, 0.6703, 0.0629], ["Se", 0.833, 0.3369, 0.0061], ["Se", 0.8322, 0.3349, 0.1248], ["W", 0.3244, 0.9993, 0.0633], ["Se", 0.9949, 0.663, 0.004], ["Se", 0.9989, 0.6651, 0.1237], ["W", 0.1671, 0.1699, 0.0637], ["Se", 0.8337, 0.8356, 0.0036], ["Se", 0.8315, 0.8344, 0.1235], ["W", 0.326, 0.4989, 0.0627], ["Se", 0.9966, 0.165, 0.004], ["Se", 0.9957, 0.1614, 0.1237], ["W", 0.4952, 0.8249, 0.0621], ["Se", 0.1599, 0.4976, 0.0034], ["Se", 0.1641, 0.5016, 0.1233], ["W", 0.4973, 0.3274, 0.0638], ["Se", 0.1608, 1.0, 0.0034], ["Se", 0.1611, 0.9995, 0.1238], ["W", 0.6681, 0.6703, 0.0629], ["Se", 0.3324, 0.3328, 0.0036], ["Se", 0.332, 0.3347, 0.1233], ["W", 0.8251, 0.9987, 0.0634], ["Se", 0.4967, 0.6616, 0.0021], ["Se", 0.4968, 0.6622, 0.1222], ["W", 0.6685, 0.1698, 0.0647], ["Se", 0.3311, 0.8349, 0.0029], ["Se", 0.3323, 0.8347, 0.1222], ["W", 0.8257, 0.4999, 0.0651], ["Se", 0.4986, 0.1629, 0.0048], ["Se", 0.4959, 0.1626, 0.1241], ["W", 0.997, 0.8288, 0.0638], ["Se", 0.6626, 0.4987, 0.0041], ["Se", 0.6603, 0.4999, 0.124], ["W", 0.9973, 0.3286, 0.0647], ["Se", 0.6612, 0.9996, 0.0034], ["Se", 0.6566, 0.993, 0.1226], ["O", 0.0547, 0.9434, 0.8044], ["P", 0.034, 0.4455, 0.2486], ["O", 0.9764, 0.9349, 0.3848], ["O", 0.7444, 0.8312, 0.7086], ["P", 0.7531, 0.3089, 0.7223], ["O", 0.3577, 0.6322, 0.3725], ["P", 0.037, 0.3884, 0.7117], ["O", 0.5714, 0.0424, 0.6227], ["O", 0.5295, 0.2759, 0.8316], ["P", 0.1995, 0.7427, 0.6182], ["O", 0.0063, 0.6095, 0.4837], ["O", 0.3884, 0.7941, 0.2908], ["P", 0.3449, 0.4863, 0.3721], ["O", 0.3963, 0.3903, 0.8147], ["P", 0.789, 0.9732, 0.6793], ["P", 0.0649, 0.8162, 0.6931], ["O", 0.4232, 0.3986, 0.5019], ["O", 0.6406, 0.2059, 0.6872], ["O", 0.5982, 0.9554, 0.3772], ["P", 0.9785, 0.1954, 0.7894], ["O", 0.4874, 0.3115, 0.7448], ["P", 0.678, 0.0623, 0.2483], ["O", 0.7198, 0.7231, 0.3454], ["O", 0.2304, 0.0778, 0.4157], ["O", 0.6876, 0.7799, 0.9007], ["O", 0.8367, 0.6033, 0.3925], ["O", 0.1813, 0.6213, 0.4272], ["O", 0.8838, 0.6962, 0.2282], ["P", 0.9762, 0.8994, 0.516], ["O", 0.688, 0.8749, 0.4946], ["O", 0.4252, 0.9752, 0.6981], ["P", 0.4321, 0.2823, 0.7926], ["P", 0.6495, 0.7288, 0.8481], ["O", 0.4666, 0.6304, 0.4997], ["P", 0.4151, 0.4613, 0.8654], ["P", 0.1469, 0.0809, 0.8191], ["P", 0.0649, 0.5168, 0.4607], ["P", 0.6017, 0.7661, 0.6106], ["P", 0.8466, 0.2626, 0.4229], ["O", 0.6105, 0.4999, 0.4584], ["O", 0.6807, 0.5971, 0.6806], ["O", 0.8961, 0.1815, 0.4446], ["O", 0.7249, 0.9063, 0.6262], ["O", 0.9321, 0.9316, 0.5596], ["O", 0.3351, 0.8314, 0.3858], ["O", 0.9443, 0.2278, 0.841], ["P", 0.21, 0.6791, 0.719], ["O", 0.1006, 0.7876, 0.6405], ["O", 0.1629, 0.1122, 0.8731], ["O", 0.6283, 0.3742, 0.5357], ["O", 0.2469, 0.6916, 0.6635], ["P", 0.5263, 0.2944, 0.8885], ["O", 0.6587, 0.9944, 0.6978], ["O", 0.5383, 0.6212, 0.7465], ["O", 0.9056, 0.8956, 0.2659], ["O", 0.1227, 0.8754, 0.2572], ["O", 0.2967, 0.1422, 0.7978], ["O", 0.9432, 0.4245, 0.4268], ["O", 0.0904, 0.8473, 0.5213], ["O", 0.3103, 0.6853, 0.7516], ["O", 0.9756, 0.5232, 0.2274], ["O", 0.076, 0.9465, 0.6986], ["P", 0.2442, 0.6757, 0.3748], ["O", 0.5531, 0.2327, 0.3735], ["P", 0.9773, 0.8095, 0.2647], ["P", 0.4828, 0.9149, 0.4083], ["O", 0.1876, 0.5227, 0.259], ["O", 0.6553, 0.3182, 0.9094], ["O", 0.3674, 0.4602, 0.4265], ["O", 0.3946, 0.1864, 0.9079], ["O", 0.0324, 0.9992, 0.4733], ["O", 0.108, 0.4551, 0.4961], ["O", 0.4948, 0.9795, 0.5364], ["O", 0.0864, 0.82, 0.4317], ["O", 0.7594, 0.448, 0.713], ["P", 0.4745, 0.9324, 0.5852], ["O", 0.2906, 0.4179, 0.8918], ["P", 0.8277, 0.1345, 0.8775], ["P", 0.8, 0.5671, 0.6755], ["P", 0.5569, 0.1926, 0.4222], ["P", 0.0871, 0.9792, 0.4189], ["O", 0.4909, 0.8748, 0.8815], ["O", 0.5258, 0.0151, 0.2368], ["O", 0.4924, 0.6166, 0.8549], ["P", 0.5473, 0.3728, 0.496], ["P", 0.6035, 0.6048, 0.3133], ["P", 0.019, 0.7481, 0.4775], ["O", 0.0238, 0.3267, 0.2179], ["O", 0.6946, 0.0758, 0.8472], ["O", 0.8835, 0.3209, 0.6956], ["O", 0.5366, 0.6941, 0.6607], ["O", 0.6424, 0.9146, 0.2622], ["O", 0.0326, 0.3396, 0.7655], ["P", 0.6192, 0.682, 0.7046], ["O", 0.5264, 0.4373, 0.8908], ["O", 0.8254, 0.2558, 0.3672], ["O", 0.8213, 0.2347, 0.9122], ["O", 0.1449, 0.6346, 0.3371], ["O", 0.919, 0.6907, 0.7036], ["O", 0.7804, 0.1315, 0.2104], ["O", 0.1478, 0.6499, 0.5785], ["O", 0.7198, 0.1593, 0.2933], ["O", 0.1565, 0.7819, 0.7267], ["O", 0.6338, 0.8444, 0.8211], ["P", 0.4751, 0.8466, 0.2484], ["O", 0.1125, 0.1927, 0.7972], ["O", 0.5583, 0.6337, 0.2688], ["O", 0.6288, 0.6846, 0.5781], ["O", 0.4743, 0.034, 0.4337], ["O", 0.0675, 0.5391, 0.7205], ["O", 0.4819, 0.5125, 0.349], ["O", 0.7066, 0.2419, 0.4424], ["P", 0.4876, 0.5315, 0.4638], ["O", 0.4412, 0.7731, 0.2025], ["O", 0.4898, 0.8027, 0.5944], ["P", 0.8108, 0.6484, 0.3472], ["O", 0.7306, 0.6844, 0.8227], ["O", 0.9501, 0.3726, 0.2971], ["P", 0.567, 0.9336, 0.8322], ["O", 0.8543, 0.0331, 0.8997], ["O", 0.9385, 0.7282, 0.3158], ["O", 0.8321, 0.5424, 0.628], ["P", 0.5696, 0.7703, 0.4708], ["O", 0.9265, 0.1387, 0.3137], ["O", 0.2181, 0.3797, 0.3535], ["O", 0.8676, 0.0804, 0.7656], ["O", 0.7448, 0.2749, 0.7725], ["O", 0.5809, 0.6772, 0.4314], ["O", 0.491, 0.9532, 0.7949], ["O", 0.1234, 0.3689, 0.6792], ["O", 0.4956, 0.2431, 0.4622], ["O", 0.4671, 0.8162, 0.4511], ["P", 0.5622, 0.0453, 0.6802], ["O", 0.6921, 0.5306, 0.3131], ["P", 0.867, 0.2245, 0.3175], ["O", 0.3285, 0.8849, 0.6063], ["O", 0.8834, 0.7507, 0.4874], ["H", 0.9351, 0.9664, 0.2901], ["H", 0.9131, 0.6276, 0.2266], ["H", 0.2256, 0.6167, 0.27], ["H", 0.9298, 0.2471, 0.2153], ["H", 0.4097, 0.8808, 0.8825], ["H", 0.7528, 0.2671, 0.9065], ["H", 0.7605, 0.8784, 0.9023], ["H", 0.2553, 0.1436, 0.888]]}, "definitions": "The barrier for holes is the channel's valence edge less the insulator's, and that for electrons is the insulator's conduction edge less the channel's. By our own rule, the glass's valence edge passes over one filled level for every 20 anions, which in oxides usually puts it 0.2 to 0.7 eV under the highest, and with nitrogen can put it further. Its conduction edge passes over up to as many empty levels that are spread over fewer than ten atoms.", "run_times": ["r²SCAN and HSE06 on the channel in our DFT code, 2 runs (3 to 12 atoms): 24 to 45 s each on 16 vCPUs (AMD EPYC, Intel Xeon).", "melt, quench and vibrations of the glass with PET-MAD, 6 runs (112 atoms): 2,227 to 4,585 s each on 4 vCPUs (AMD EPYC).", "r²SCAN relaxation of the glass in our DFT code, 6 runs (112 atoms): 419 to 1,302 s each on 16 vCPUs (AMD EPYC, Intel Xeon).", "levels of the glass in our DFT code, once with HSE06 and twice with dielectric-dependent PBE0, 6 runs (112 atoms): 231 to 445 s each on 16 vCPUs (AMD EPYC, Intel Xeon).", "melt and quench of the film with PET-MAD, 16 runs (145 atoms): 1,246 to 2,628 s each on 4 vCPUs (AMD EPYC, Intel Xeon).", "relaxation of the sheet on the film with PET-MAD and D3, 16 runs (181 atoms): 452 to 1,243 s each on 4 vCPUs (AMD EPYC).", "r²SCAN+rVV10 relaxation of the stack in our DFT code, 16 runs (181 atoms): 85 to 375 s each on 16 vCPUs (AMD EPYC, Intel Xeon)."]}